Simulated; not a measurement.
{"formula": "Ta6FeSn2", "space_group": "P-62m", "property": "magnetic ground state among collinear orders", "method": {"name": "r²SCAN", "program": "dft", "known_error": "On metals of V to Ni other than oxides and halides in our tests, it told rightly whether a magnet has a net moment or is an antiferromagnet in 82 of 96, made strong magnets' net moments 14% too large on average, and gave moments to 13 of 22 that have no magnetic order. Its competing phases and elements may have used any of our builds. Put on one zero, their energies agreed within 0.13 meV per atom in nine of ten, but about one magnetic run in fifty ended in another state."}, "notes": ["The moments are spins alone, and a site's is that within a sphere whose radius is about 0.4 of its atom's shortest bond.", "A label such as Ta2 counts that element's sites, in the structure's order.", "The values with spin–orbit coupling rest on a further run, with no atom moved and the spins started along c. All the others leave it out.", "r²SCAN puts the magnetic metals Cr, Fe and Co too low in energy beside many of their compounds, so one that has been made can seem unstable, most of all where that element is among its competing phases. r²SCAN puts grey tin, the reference for Sn, about 0.1 eV per atom too far below white tin, the metal (against the real difference in Mehl et al., arXiv:2010.07168). So a metal's formation energy can be about 0.1 eV too high for each Sn atom, as our fit to measured intermetallics also finds, with a wide scatter. That changes its energy above the hull only where elemental Sn is a competing phase.", "Plain r²SCAN's moments in the antiferromagnetic metals that we tested were about right where the measured ones are large, but 1 to 2 μB too high where those are about 2 μB or less. Plain r²SCAN also gives moments, small or large, to many metals that have no magnetic order."], "caution": "Some of these results are doubtful; see the notes after them.", "structure": {"cell": {"a": 7.435, "c": 3.371}, "sites": [["Ta", "3f", 0.3871, 0, 0], ["Ta", "3g", 0.7564, 0, 0.5], ["Fe", "1a", 0, 0, 0], ["Sn", "2d", "1/3", "2/3", 0.5]], "relaxed_in": "r²SCAN", "starting_structure": "a calculated one from the Alexandria database"}, "values": {"magnetic_order": "antiferromagnetic", "kind_of_order_is_decided_in_this_method": true, "net_moment_μB_per_formula_unit": 0.0, "site_moments_μB": {"Ta2": [0.06, -0.06, 0.0], "Fe": [0.69, -0.69]}, "with_spin_orbit": {"sizes_of_spin_moments_μB": {"Fe": 0.69}}, "without_it_on_the_same_k_points": {"sizes_of_spin_moments_μB": {"Fe": 0.67}}, "list_of_orders": [{"order": "the ground state's order (spins opposed in half of the Fe–Fe pairs at 3.37 Å and none at 7.44 Å)", "energy_meV_per_magnetic_atom": -13.0}, {"order": "spins opposed in half of the Fe–Fe pairs at 3.37 Å and 1/3 at 7.44 Å", "energy_meV_per_magnetic_atom": -11.4}, {"order": "spins opposed in half of the Fe–Fe pairs at 3.37 Å and 2/3 at 7.44 Å", "energy_meV_per_magnetic_atom": -9.2}, {"order": "spins opposed in all of the Fe–Fe pairs at 3.37 Å and 2/3 at 7.44 Å (0.4 μB on Fe)", "energy_meV_per_magnetic_atom": -0.6}, {"order": "parallel spins (0.9 μB on Fe)", "energy_meV_per_magnetic_atom": 0}]}, "ground_state": {"method": "r²SCAN", "program": "dft", "energy_above_hull_meV_per_atom": 98}, "notes_on_the_results": {"notes": ["By their coarse meshes of k-points, the list's energies can be several meV off.", "Spins are opposed in half of the Fe–Fe pairs at 3.37 Å. The spins form (001) layers 3.4 Å apart, two up and two down.", "This is the lowest state found from 13 collinear starts. The list's distances and energies, per Fe, are from rougher runs with fewer k-points, on the structure relaxed from parallel spins. With the two compared states relaxed and with the full k-points, this state lies 12.2 meV per Fe below the state without moments."]}}